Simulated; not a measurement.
{"formula": "Ni6GaSi", "space_group": "P4/mmm", "property": "magnetic moments under pressure", "method": {"name": "r²SCAN, from cells of slightly less and more volume with the shape and atoms relaxed, at 0 K", "program": "dft", "known_error": "In our tests of r²SCAN on three strongly magnetic metals, the net moment's fall with pressure was within 12% of the measured one in two of them, but three times too small in YFe₂, and in 29 crystals whose d ln m/d ln V was 1 or more, another meta-GGA found no magnetic order in half, and typically differed by a factor of two in the rest."}, "caution": "The crystal's structure or ground state is in some doubt; see the notes after the results.", "values": {"log_moment_slope_with_log_volume": 1.3, "hydrostatic_bulk_modulus_GPa": 220}, "structure": {"cell": {"a": 3.503, "c": 7.001}, "sites": [["Ni", "1a", 0, 0, 0], ["Ni", "1b", 0, 0, 0.5], ["Ni", "4i", 0, 0.5, 0.2582], ["Ga", "1c", 0.5, 0.5, 0], ["Si", "1d", 0.5, 0.5, 0.5]], "relaxed_in": "r²SCAN", "starting_structure": "a calculated one from the Materials Project"}, "ground_state": {"method": "r²SCAN", "program": "dft", "energy_above_hull_meV_per_atom": 0, "magnetic_order": "ferromagnetic"}, "notes_on_the_results": {"notes": ["With 2% less and more volume (steps of 0.02 in ln V), and the shape and atoms relaxed, in the same magnetic order, the pressure changes by +4.61 and −4.18 GPa, which is a bulk modulus of 220 GPa. Each 1% of volume changes a by 0.33% and c by 0.34%.", "The integral of the spin density's size, which is 0.25 μB per atom, changes by −2.52% when squeezed and by +2.67% when stretched, so d ln m/d ln V is 1.30. The net moment changes by −0.022 and +0.024 μB per formula unit.", "The remaining notes are on the crystal's structure and ground state.", "DFT often gives a metal weak moments that the real one lacks, so this one's may not be real."]}, "run_times": {"this_property": ["r²SCAN relaxation in a fixed cell, 7 runs (8 atoms, 980 k-points, spin-polarised): from 11 s (1 step) to 15 s (2 steps) on 16 vCPUs (AMD EPYC), summing to 93 s."]}}